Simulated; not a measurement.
{"material": "β-Al₀.₂₅In₀.₂₅Ga₁.₅O₃/β-Al₀.₇₅In₀.₅Ga₀.₇₅O₃ on β-Ga₂O₃(−201)", "family": "junctions of β-Ga₂O₃'s alloys", "design": {"substrate": "beta-Ga2O3", "face": "-201", "first": "beta-Al0.25In0.25Ga1.5O3", "second": "beta-Al0.75In0.5Ga0.75O3"}, "junction": "β-Al₀.₂₅In₀.₂₅Ga₁.₅O₃/β-Al₀.₇₅In₀.₅Ga₀.₇₅O₃ on β-Ga₂O₃(−201)", "structure": "β-gallia", "substrate": "β-Ga₂O₃", "face": "(−201)", "method": {"program": "dft", "version": "0.2.0 for most permittivities and relaxations of superlattices", "settings": "PAW at 520 eV. Each layer is relaxed in r²SCAN as a strained bulk crystal. Its band edges are those of a dielectric-dependent hybrid, which is PBE0 with its share of exact exchange set once to the inverse of the layer's electronic permittivity in r²SCAN. r²SCAN adds the shifts from a finer k-mesh and from spin–orbit coupling. The potentials at the atoms of an r²SCAN superlattice line up the two layers, whose middles are held while the interfaces relax, and the barriers are the mean of its two interfaces'."}, "check_against_measurements": {"summary": "The barrier for electrons was compared with 10 measured junctions of β-(Al,Ga)₂O₃ on β-Ga₂O₃ (Bhuiyan et al., 2020, 2021 and 2023; Wakabayashi et al., 2018), each a valence offset from photoemission plus measured gaps, with up to 52% Al, which was rounded to eighths. Its mean error was 0.07 eV in a value and 0.12 eV in a change between two junctions, but nine of the ten come from one laboratory and are uncertain by 0.15 to 0.2 eV, and four are on (100), which isn't offered here since its calculated value depends by up to 0.2 eV on where the alloy's cell is cut. The barrier for holes, on which the type of alignment rests, failed its check, and the face's effect, alloys with In or more Al, other substrates and the gaps are unchecked.", "properties": {"barrier for electrons": {"bar": "met", "least_change_taken_as_resolved": "0.2 eV"}}, "failed": {"barrier for holes": "an error in a change of 0.133 eV, against a bar of 0.06 and 0.125 for predicting no change"}}, "warnings": "An alloy is one small ordered cell, the interfaces are undoped, and the atoms don't vibrate. Whether a layer could be grown, or would relax its strain, separate or take another structure, is untested.", "definitions": "The barrier for electrons is the second layer's conduction edge less the first's, and that for holes is the first's valence edge less the second's. Of the four methods, the last is the result, and the only one that the check against measurements speaks of. The substrate only sets the lattice in the plane. Strain is positive under tension, against a lattice that in an alloy is interpolated linearly between calculated ones.", "barriers_from_the_first_layer_into_the_second_eV": {"r²SCAN": {"electrons": 0.096, "holes": -0.265}, "HSE06": {"electrons": 0.046, "holes": -0.25}, "dielectric-dependent hybrid": {"electrons": 0.082, "holes": -0.164}, "that hybrid with spin–orbit coupling": {"electrons": 0.082, "holes": -0.164}}, "calculated_alignment": "between straddling and staggered, as one barrier is under 0.1 eV", "layers": [{"material": "β-Al₀.₂₅In₀.₂₅Ga₁.₅O₃", "is_an_ordered_model_of_an_alloy": true, "strains_along_the_cell_vectors_in_the_plane_percent": [-1.28, -1.01], "principal_strains_in_the_plane_percent": [-1.28, -1.01], "strain_along_the_growth_percent": 1.0, "mean_bonds_A": {"In–O": 2.131, "Al–O": 1.944, "Ga–O": 2.0, "Ga–O in tetrahedra": 1.842}, "electronic_permittivity_r2scan": 3.69, "share_of_exact_exchange": 0.271, "orbitals_of_the_edges_r2scan": {"valence": {"O 2p": 0.982, "Ga 4p": 0.007, "Ga 3d": 0.006}, "conduction": {"O 2s": 0.305, "O 2p": 0.037, "In 5s": 0.121, "Al 3s": 0.037, "Ga 4s": 0.483, "Ga 4p": 0.015}}, "gap_eV": {"r²SCAN": 2.991, "HSE06": 4.112, "dielectric-dependent hybrid": 5.05, "that hybrid with spin–orbit coupling": 5.051}, "structure_before_relaxing_A": {"symbols": ["O", "O", "O", "O", "O", "O", "O", "O", "O", "O", "O", "O", "In", "Al", "Ga", "Ga", "Ga", "Ga", "Ga", "Ga"], "cell": [[14.736743, 0.0, 0.0], [0.0, 3.039, 0.0], [3.472032, 0.0, 4.743483]], "positions": [[3.302887, 0.0, 1.029336], [10.671259, 1.5195, 1.029336], [13.069028, 0.0, 1.043566], [5.700656, 1.5195, 1.043566], [8.229513, 0.0, 1.257023], [15.597885, 1.5195, 1.257023], [9.979262, 0.0, 3.48646], [2.61089, 1.5195, 3.48646], [5.139747, 0.0, 3.699917], [12.508119, 1.5195, 3.699917], [14.905888, 0.0, 3.714148], [7.537516, 1.5195, 3.714148], [5.031325, 0.0, 0.028461], [12.399697, 1.5195, 0.028461], [13.17745, 0.0, 4.715023], [5.809078, 1.5195, 4.715023], [14.747169, 0.0, 1.826241], [7.378797, 1.5195, 1.826241], [3.461606, 0.0, 2.917242], [10.829978, 1.5195, 2.917242]]}, "structure_after_relaxing_A": {"symbols": ["O", "O", "O", "O", "O", "O", "O", "O", "O", "O", "O", "O", "In", "Al", "Ga", "Ga", "Ga", "Ga", "Ga", "Ga"], "cell": [[14.736743, 0.0, 0.0], [0.0, 3.039, 0.0], [3.438951, 0.0, 4.758218]], "positions": [[3.142966, 0.0, 1.082797], [10.761556, 1.5195, 0.967357], [13.022119, 0.0, 0.982938], [5.770887, 1.5195, 1.218774], [8.31709, 0.0, 1.245027], [15.487959, 1.5195, 1.294077], [10.131412, 0.0, 3.400973], [2.50077, 1.5195, 3.550565], [4.975106, 0.0, 3.77176], [12.589579, 1.5195, 3.683745], [14.933724, 0.0, 3.734277], [7.403017, 1.5195, 3.688176], [5.056869, 0.0, 0.00844], [12.40517, 1.5195, -0.012486], [13.216237, 0.0, 4.727963], [5.628501, 1.5195, 4.768727], [14.64054, 0.0, 1.871549], [7.462175, 1.5195, 1.839308], [3.332753, 0.0, 2.942652], [10.978513, 1.5195, 2.815558]]}}, {"material": "β-Al₀.₇₅In₀.₅Ga₀.₇₅O₃", "is_an_ordered_model_of_an_alloy": true, "strains_along_the_cell_vectors_in_the_plane_percent": [-2.07, -1.46], "principal_strains_in_the_plane_percent": [-2.07, -1.46], "strain_along_the_growth_percent": 1.88, "mean_bonds_A": {"In–O": 2.128, "Al–O": 1.963, "Al–O in tetrahedra": 1.797, "Ga–O in tetrahedra": 1.835}, "electronic_permittivity_r2scan": 3.53, "share_of_exact_exchange": 0.283, "orbitals_of_the_edges_r2scan": {"valence": {"O 2p": 0.971, "Al 3p": 0.011}, "conduction": {"O 2s": 0.271, "O 2p": 0.115, "In 5s": 0.23, "In 5p": 0.02, "Al 3s": 0.089, "Al 3p": 0.005, "Ga 4s": 0.263, "Ga 4p": 0.007}}, "gap_eV": {"r²SCAN": 2.822, "HSE06": 3.907, "dielectric-dependent hybrid": 4.968, "that hybrid with spin–orbit coupling": 4.969}, "structure_before_relaxing_A": {"symbols": ["O", "O", "O", "O", "O", "O", "O", "O", "O", "O", "O", "O", "In", "Al", "In", "Al", "Al", "Ga", "Ga", "Ga"], "cell": [[14.736743, 0.0, 0.0], [0.0, 3.039, 0.0], [3.493066, 0.0, 4.76209]], "positions": [[3.307452, 0.0, 1.033373], [10.675824, 1.5195, 1.033373], [13.073655, 0.0, 1.04766], [5.705284, 1.5195, 1.04766], [8.235087, 0.0, 1.261954], [15.603459, 1.5195, 1.261954], [9.994722, 0.0, 3.500136], [2.626351, 1.5195, 3.500136], [5.156154, 0.0, 3.71443], [12.524526, 1.5195, 3.71443], [14.922358, 0.0, 3.728716], [7.553986, 1.5195, 3.728716], [5.031451, 0.0, 0.028573], [12.399823, 1.5195, 0.028573], [13.198358, 0.0, 4.733517], [5.829987, 1.5195, 4.733517], [14.755267, 0.0, 1.833405], [7.386895, 1.5195, 1.833405], [3.474543, 0.0, 2.928685], [10.842914, 1.5195, 2.928685]]}, "structure_after_relaxing_A": {"symbols": ["O", "O", "O", "O", "O", "O", "O", "O", "O", "O", "O", "O", "In", "Al", "In", "Al", "Al", "Ga", "Ga", "Ga"], "cell": [[14.736743, 0.0, 0.0], [0.0, 3.039, 0.0], [3.438924, 0.0, 4.799761]], "positions": [[3.089335, 0.0, 1.100746], [10.900705, 1.5195, 0.989196], [13.217814, 0.0, 0.923237], [5.623313, 1.5195, 1.286931], [8.135733, 0.0, 1.349342], [15.516596, 1.5195, 1.304509], [10.026063, 0.0, 3.420957], [2.610803, 1.5195, 3.532904], [5.0115, -0.0, 3.914418], [12.531622, 1.5195, 3.52075], [15.066749, -0.0, 3.648395], [7.290497, 1.5195, 3.801365], [4.980362, 0.0, 0.026144], [12.569222, 1.5195, -0.038814], [13.206, 0.0, 4.752281], [5.606332, 1.5195, 4.8824], [14.766999, -0.0, 1.838997], [7.291185, 1.5195, 1.963509], [3.436348, -0.0, 2.952761], [10.879495, 1.5195, 2.827583]]}}], "superlattice": {"thicknesses_A": {"β-Al₀.₂₅In₀.₂₅Ga₁.₅O₃": 14.3, "β-Al₀.₇₅In₀.₅Ga₀.₇₅O₃": 14.4}, "atoms_held": [1, 4, 7, 10, 13, 16, 19, 22, 25, 28, 31, 34, 37, 40, 43, 46, 49, 52, 55, 58, 61, 64, 67, 70, 73, 76, 79, 82, 85, 88, 91, 94, 97, 100, 103, 106, 109, 112, 115, 118], "structure_before_relaxing_A": {"symbols": ["O", "O", "O", "O", "O", "O", "O", "O", "O", "O", "O", "O", "O", "O", "O", "O", "O", "O", "O", "O", "O", "O", "O", "O", "O", "O", "O", "O", "O", "O", "O", "O", "O", "O", "O", "O", "In", "In", "In", "Al", "Al", "Al", "Ga", "Ga", "Ga", "Ga", "Ga", "Ga", "Ga", "Ga", "Ga", "Ga", "Ga", "Ga", "Ga", "Ga", "Ga", "Ga", "Ga", "Ga", "O", "O", "O", "O", "O", "O", "O", "O", "O", "O", "O", "O", "O", "O", "O", "O", "O", "O", "O", "O", "O", "O", "O", "O", "O", "O", "O", "O", "O", "O", "O", "O", "O", "O", "O", "O", "In", "In", "In", "Al", "Al", "Al", "In", "In", "In", "Al", "Al", "Al", "Al", "Al", "Al", "Ga", "Ga", "Ga", "Ga", "Ga", "Ga", "Ga", "Ga", "Ga"], "cell": [[14.736743, 0.0, 0.0], [0.0, 3.039, 0.0], [5.896882, 0.0, 28.673937]], "positions": [[3.142966, 0.0, 1.082797], [6.581917, 0.0, 5.841015], [10.020868, 0.0, 10.599233], [10.761556, 1.5195, 0.967357], [14.200507, 1.5195, 5.725575], [2.902715, 1.5195, 10.483793], [13.022119, 0.0, 0.982938], [1.724327, 0.0, 5.741156], [5.163278, 0.0, 10.499374], [5.770887, 1.5195, 1.218774], [9.209838, 1.5195, 5.976992], [12.648789, 1.5195, 10.73521], [8.31709, 0.0, 1.245027], [11.756041, 0.0, 6.003245], [15.194992, 0.0, 10.761463], [0.751216, 1.5195, 1.294077], [4.190167, 1.5195, 6.052295], [7.629118, 1.5195, 10.810513], [10.131412, 0.0, 3.400973], [13.570363, 0.0, 8.159191], [17.009314, 0.0, 12.917409], [2.50077, 1.5195, 3.550565], [5.939721, 1.5195, 8.308783], [9.378672, 1.5195, 13.067001], [4.975106, 0.0, 3.77176], [8.414057, 0.0, 8.529978], [11.853008, 0.0, 13.288196], [12.589579, 1.5195, 3.683745], [16.02853, 1.5195, 8.441963], [4.730738, 1.5195, 13.200181], [14.933724, 0.0, 3.734277], [3.635932, 0.0, 8.492495], [7.074883, 0.0, 13.250713], [7.403017, 1.5195, 3.688176], [10.841968, 1.5195, 8.446394], [14.280919, 1.5195, 13.204612], [5.056869, 0.0, 0.00844], [8.49582, 0.0, 4.766658], [11.934771, 0.0, 9.524876], [18.302052, 1.5195, 28.661451], [1.107378, 1.5195, 4.745732], [4.546329, 1.5195, 9.50395], [13.216237, 0.0, 4.727963], [16.655188, 0.0, 9.486181], [5.357396, 0.0, 14.244399], [5.628501, 1.5195, 4.768727], [9.067452, 1.5195, 9.526945], [12.506403, 1.5195, 14.285163], [14.64054, 0.0, 1.871549], [3.342748, 0.0, 6.629767], [6.781699, 0.0, 11.387985], [7.462175, 1.5195, 1.839308], [10.901126, 1.5195, 6.597526], [14.340077, 1.5195, 11.355744], [3.332753, 0.0, 2.942652], [6.771704, 0.0, 7.70087], [10.210655, 0.0, 12.459088], [10.978513, 1.5195, 2.815558], [14.417464, 1.5195, 7.573776], [3.119672, 1.5195, 12.331994], [13.406188, 0.0, 15.3754], [16.845112, 0.0, 20.175161], [5.547293, 0.0, 24.974922], [6.480815, 1.5195, 15.26385], [9.919739, 1.5195, 20.063611], [13.358663, 1.5195, 24.863372], [8.797924, 0.0, 15.197891], [12.236848, 0.0, 19.997652], [15.675772, 0.0, 24.797413], [15.940166, 1.5195, 15.561585], [4.642347, 1.5195, 20.361346], [8.081271, 1.5195, 25.161107], [3.715843, 0.0, 15.623996], [7.154767, 0.0, 20.423757], [10.593691, 0.0, 25.223518], [11.096706, 1.5195, 15.579163], [14.53563, 1.5195, 20.378924], [17.974554, 1.5195, 25.178685], [5.606173, 0.0, 17.695611], [9.045097, 0.0, 22.495372], [12.484021, 0.0, 27.295133], [12.927656, 1.5195, 17.807558], [16.36658, 1.5195, 22.607319], [19.805504, 1.5195, 27.40708], [15.328353, 0.0, 18.189072], [18.767277, 0.0, 22.988833], [7.469458, 0.0, 27.788594], [8.111732, 1.5195, 17.795404], [11.550656, 1.5195, 22.595165], [14.98958, 1.5195, 27.394926], [10.646859, 0.0, 17.923049], [14.085783, 0.0, 22.72281], [17.524707, 0.0, 27.522571], [17.60735, 1.5195, 18.076019], [6.309531, 1.5195, 22.87578], [9.748455, 1.5195, 27.675541], [15.297215, 0.0, 14.300798], [3.999396, 0.0, 19.100559], [7.43832, 0.0, 23.90032], [8.149332, 1.5195, 14.23584], [11.588256, 1.5195, 19.035601], [15.02718, 1.5195, 23.835362], [8.78611, 0.0, 19.026935], [12.225034, 0.0, 23.826696], [15.663958, 0.0, 28.626457], [15.923185, 1.5195, 19.157054], [19.362109, 1.5195, 23.956815], [2.167408, 1.5195, 0.082639], [10.347109, 0.0, 16.113651], [13.786033, 0.0, 20.913412], [17.224957, 0.0, 25.713173], [17.608038, 1.5195, 16.238163], [6.310219, 1.5195, 21.037924], [9.749143, 1.5195, 25.837685], [13.753201, 0.0, 17.227415], [17.192125, 0.0, 22.027176], [5.894306, 0.0, 26.826937], [6.459605, 1.5195, 17.102237], [9.898529, 1.5195, 21.901998], [13.337453, 1.5195, 26.701759]]}, "structure_after_relaxing_A": {"symbols": ["O", "O", "O", "O", "O", "O", "O", "O", "O", "O", "O", "O", "O", "O", "O", "O", "O", "O", "O", "O", "O", "O", "O", "O", "O", "O", "O", "O", "O", "O", "O", "O", "O", "O", "O", "O", "In", "In", "In", "Al", "Al", "Al", "Ga", "Ga", "Ga", "Ga", "Ga", "Ga", "Ga", "Ga", "Ga", "Ga", "Ga", "Ga", "Ga", "Ga", "Ga", "Ga", "Ga", "Ga", "O", "O", "O", "O", "O", "O", "O", "O", "O", "O", "O", "O", "O", "O", "O", "O", "O", "O", "O", "O", "O", "O", "O", "O", "O", "O", "O", "O", "O", "O", "O", "O", "O", "O", "O", "O", "In", "In", "In", "Al", "Al", "Al", "In", "In", "In", "Al", "Al", "Al", "Al", "Al", "Al", "Ga", "Ga", "Ga", "Ga", "Ga", "Ga", "Ga", "Ga", "Ga"], "cell": [[14.736743, 0.0, 0.0], [0.0, 3.039, 0.0], [5.896882, 0.0, 28.673937]], "positions": [[3.080788, -0.0, 1.084236], [6.581917, 0.0, 5.841015], [10.025998, 0.0, 10.598698], [10.908433, 1.5195, 0.979397], [14.200507, 1.5195, 5.725575], [2.906516, 1.5195, 10.488549], [13.115119, 0.0, 0.903907], [1.724327, 0.0, 5.741156], [5.173425, -0.0, 10.511022], [5.643989, 1.5195, 1.244321], [9.209838, 1.5195, 5.976992], [12.653681, 1.5195, 10.737571], [8.14105, -0.0, 1.300009], [11.756041, 0.0, 6.003245], [15.197784, -0.0, 10.762436], [0.814395, 1.5195, 1.277675], [4.190167, 1.5195, 6.052295], [7.628163, 1.5195, 10.810597], [10.110341, 0.0, 3.355459], [13.570363, 0.0, 8.159191], [17.012341, -0.0, 12.929266], [2.507359, 1.5195, 3.56126], [5.939721, 1.5195, 8.308783], [9.382113, 1.5195, 13.048752], [4.978168, 0.0, 3.767213], [8.414057, 0.0, 8.529978], [11.854966, -0.0, 13.320066], [12.595598, 1.5195, 3.699244], [16.02853, 1.5195, 8.441963], [4.721032, 1.5195, 13.222975], [14.936706, 0.0, 3.721886], [3.635932, 0.0, 8.492495], [7.083651, -0.0, 13.279427], [7.375483, 1.5195, 3.732374], [10.841968, 1.5195, 8.446394], [14.2894, 1.5195, 13.209843], [4.984655, -0.0, 0.012471], [8.49582, 0.0, 4.766658], [11.934335, -0.0, 9.531373], [18.414135, 1.5195, 28.576613], [1.107378, 1.5195, 4.745732], [4.556287, 1.5195, 9.517563], [13.228812, -0.0, 4.735142], [16.655188, 0.0, 9.486181], [5.360952, -0.0, 14.251344], [5.619969, 1.5195, 4.786947], [9.067452, 1.5195, 9.526945], [12.49774, 1.5195, 14.331418], [14.695922, 0.0, 1.844335], [3.342748, 0.0, 6.629767], [6.796795, -0.0, 11.415398], [7.312754, 1.5195, 1.905477], [10.901126, 1.5195, 6.597526], [14.343605, 1.5195, 11.365035], [3.331107, 0.0, 2.936995], [6.771704, 0.0, 7.70087], [10.221506, -0.0, 12.466067], [11.0025, 1.5195, 2.830619], [14.417464, 1.5195, 7.573776], [3.118917, 1.5195, 12.337985], [13.475184, 0.0, 15.371604], [16.845112, 0.0, 20.175161], [5.542682, 0.0, 24.973434], [6.345905, 1.5195, 15.25364], [9.919739, 1.5195, 20.063611], [13.358548, 1.5195, 24.857775], [8.720268, -0.0, 15.258835], [12.236848, 0.0, 19.997652], [15.666968, 0.0, 24.785989], [16.065446, 1.5195, 15.528735], [4.642347, 1.5195, 20.361346], [8.074254, 1.5195, 25.1581], [3.889905, 0.0, 15.57021], [7.154767, 0.0, 20.423757], [10.589148, 0.0, 25.217455], [11.034598, 1.5195, 15.601549], [14.53563, 1.5195, 20.378924], [17.971071, 1.5195, 25.173501], [5.63224, -0.0, 17.745001], [9.045097, 0.0, 22.495372], [12.489093, 0.0, 27.278038], [12.922315, 1.5195, 17.795853], [16.36658, 1.5195, 22.607319], [19.806925, 1.5195, 27.415683], [15.329039, -0.0, 18.193732], [18.767277, 0.0, 22.988833], [7.47283, 0.0, 27.760644], [8.106467, 1.5195, 17.777617], [11.550656, 1.5195, 22.595165], [15.006381, 1.5195, 27.381806], [10.642431, -0.0, 17.93817], [14.085783, 0.0, 22.72281], [17.51956, 0.0, 27.496008], [17.638431, 1.5195, 18.030287], [6.309531, 1.5195, 22.87578], [9.745343, 1.5195, 27.664615], [15.373448, 0.0, 14.28613], [3.999396, 0.0, 19.100559], [7.438332, 0.0, 23.892753], [8.046651, 1.5195, 14.314683], [11.588256, 1.5195, 19.035601], [15.017585, 1.5195, 23.821715], [8.771921, 0.0, 19.022007], [12.225034, 0.0, 23.826696], [15.667354, -0.0, 28.627796], [15.929174, 1.5195, 19.14357], [19.362109, 1.5195, 23.956815], [2.177467, 1.5195, 0.043427], [10.293928, -0.0, 16.143348], [13.786033, 0.0, 20.913412], [17.211647, 0.0, 25.688287], [17.751563, 1.5195, 16.17164], [6.310219, 1.5195, 21.037924], [9.745265, 1.5195, 25.824796], [13.759387, -0.0, 17.233206], [17.192125, 0.0, 22.027176], [5.890773, 0.0, 26.81708], [6.436579, 1.5195, 17.091755], [9.898529, 1.5195, 21.901998], [13.350015, 1.5195, 26.696059]]}}, "run_times": ["r²SCAN relaxation of a strained layer in the DFT code, 2 runs (20 atoms): 34 to 108 s each on 16 vCPUs (AMD EPYC, Intel Xeon).", "r²SCAN bands and permittivity of a strained layer in the DFT code, 2 runs (20 atoms): 53 to 97 s each on 16 vCPUs (AMD EPYC, Intel Xeon).", "r²SCAN, HSE06, dielectric-dependent hybrid and spin–orbit levels of a strained layer in the DFT code, 2 runs (20 atoms): 80 to 96 s each on 16 vCPUs (AMD EPYC, Intel Xeon).", "r²SCAN relaxation of the superlattice (120 atoms): 99 s on 16 vCPUs (Intel Xeon)."]}